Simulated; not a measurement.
{"formula": "VSe2", "space_group": "R3m", "property": "refractive index and optical absorption", "method": {"name": "r²SCAN+rVV10 by independent particles, moved to HSE06's gap, without excitons, local fields, phonons or spin–orbit coupling", "program": "dft", "known_error": "We have no test on magnets, and in our tests on 54 other crystals with direct gaps over 1.2 eV, it missed the refractive index measured below the gap by 3% on average."}, "notes": ["In a magnet one shift for all transitions is crude, and those within an ion's own shell, which colour many such crystals, are missing. Local fields would lower the index and the absorption most for light polarised perpendicular to its layers. In our tests on four layered semiconductors, that index less the one within the layers was 0.2 to 0.6 too high, so a large birefringence may be half the real one, and a small one many times too small or of the wrong sign.", "HSE06 can open a false gap in a magnetic chalcogenide, pnictide or intermetallic compound of V, Cr, Fe, Co or Ni that is really a metal, or make a real gap far too wide: in one of our tests three times the measured one.", "The onsets share the error of HSE06's gap. In our tests on 44 magnetic insulators of 3d metals, HSE06 missed the measured gap, mostly an edge of absorption, by 0.7 eV on average, and was usually too wide.", "The remaining notes are on the crystal's structure and ground state.", "Without a U, the gap in r²SCAN+rVV10 of a compound with moments on an open d shell can be several times too narrow.", "r²SCAN+rVV10 can choose the wrong magnetic order, or give one to a crystal that really has none."], "caution": "The crystal's structure or ground state is in some doubt; see the notes after the results.", "values": {"refractive_index_at_long_wavelengths": 3.89, "electronic_permittivity": 15.1, "refractive_index_at_589_nm": 3.99, "refractive_index_at_589_nm_by_polarisation": {"across c": 3.96, "along c": 4.08}, "birefringence_at_long_wavelengths": 0.796, "birefringence_at_589_nm": 0.115, "abbe_number": null, "onset_of_direct_absorption_at_1_per_μm_eV": 0.89, "onset_above_band_gap_eV": 0.22, "onset_of_direct_absorption_at_10_per_μm_eV": 1.56, "direct_absorption_at_589_nm_per_μm": 36, "efficiency_of_an_ideal_solar_cell_0.5_μm_thick_by_direct_absorption_percent": 18.9}, "structure": {"cell": {"a": 3.336, "c": 19.167}, "sites": [["V", "3a", 0, 0, 0], ["Se", "3a", 0, 0, 0.2509], ["Se", "3a", 0, 0, 0.416]], "relaxed_in": "r²SCAN+rVV10", "starting_structure": "a guess, made by putting other elements into another crystal's structure, and relaxing or resizing it with learned potentials"}, "ground_state": {"method": "r²SCAN+rVV10", "program": "dft", "energy_above_hull_meV_per_atom": 5, "magnetic_order": "antiferromagnetic", "kind_of_order_is_decided_in_this_method": false}, "notes_on_the_results": {"notes": ["Every transition is moved up by 0.25 eV, which makes the least direct gap 0.89 eV, as in HSE06. The band gap in HSE06 is 0.67 eV, and without phonons nothing is absorbed between the two.", "The transition across r²SCAN+rVV10's least direct gap is weak: its Kane energy 2|p|²/m is 0.60 eV, as a mean over polarisations (0.91 across c and 0.00 along c). No transition at that point up to 3.0 eV higher has a mean Kane energy of 1 eV.", "Some polarisation reaches 1 per μm at 0.89 eV, and at 1.48 eV all of them do, a spread of 0.59 eV. By axis, it is first reached at 0.89 eV across c and 1.48 eV along c.", "Up to 8 eV, the mean ε₂, smoothed, has peaks of 13 at 1.8 eV, 13 at 2.2 eV and 18 at 3.8 eV.", "Light of 589 nm lies above the direct gap, so the index there is the real part of a complex one, which we haven't tested and which can change fast with the wavelength. The mean index doesn't rise from 656 nm to 486, where it is 3.81 and 3.19, so it has no Abbe number.", "Sunlight (AM1.5G) offers 61.1 mA/cm² above the band gap of 0.67 eV, of which a film 500 nm thick on a mirror, with no reflection at its front, absorbs 52.0 by direct transitions. With only the radiative loss of a perfect absorber with that gap, a film's efficiency would be 18.9%.", "The remaining notes are on the crystal's structure and ground state.", "The magnetic order is undecided, since the lowest states are too close to rank with confidence.", "The gap depends on the order: in r²SCAN+rVV10 and on the same k-points, another state, with a net moment of 1.0 μB per formula unit, has a gap that is 0.11 eV narrower."]}, "run_times": {"this_property": ["HSE06 single point with band energies (6 atoms, 64 k-points, bands at 5 k-points, spin-polarised): 27 s on 16 vCPUs (AMD EPYC).", "PBEsol+U single point, 2 runs (6 atoms, 25 k-points, spin-polarised): 4 to 8 s each on 4 vCPUs (AMD EPYC).", "PBEsol+U search for the lowest filling of the orbitals (6 atoms, 25 k-points, spin-polarised, light settings): 81 s on 4 vCPUs (AMD EPYC).", "HSE06 single point with band energies (6 atoms, 64 k-points, bands at 5 k-points, spin-polarised): 3.9 min on 16 vCPUs (AMD EPYC).", "r²SCAN+rVV10 single point with independent-particle optics, 2 runs (6 atoms, 361 k-points, spin-polarised): 54 s (1 k-point for the optics, 20 empty bands) and 20 min (35 empty bands) on 4 vCPUs (AMD EPYC).", "Together these used 2.7 vCPU-hours."]}}